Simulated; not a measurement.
{"formula": "BaCaZnSn", "space_group": "F-43m", "property": "orbital make-up of the electronic states", "method": {"name": "r²SCAN, with Löwdin's projections of the states", "program": "our DFT code", "known_error": "In our tests on 61 crystals, our DFT code and VASP agreed within 0.05 eV on a centre and 1 point on a share nine times in ten, but another choice of orbitals often changes a share by 10 to 60% of itself, and typically moves a centre by 0.1 eV, or by 0.3 for an early metal's d and 0.7 for a metal's p."}, "notes": ["Our DFT code projects the states on free atoms' orbitals, made orthogonal by Löwdin's method, and our own script averages over energy, so counts and shares are approximate.", "A shell's centre is the mean energy of the middle 80% of its filled states, over all its element's atoms, and its marks are the means around their 10% and 90% points. Its count includes its share of the bonds, so a formally empty shell has one too.", "In our tests against measurement (in arXiv:1505.05245 and arXiv:2007.11150), r²SCAN put the d states of Zn and Cd 1.6 to 3.2 eV too high.", "Energies are from the valence-band top, and states are counted down to −17 eV. A shell may have gaps between its marks, so its centre is a mean and needn't be a level. Weight in a distant band can pull a mark far out, and the centre too.", "The shares of the highest filled and the lowest empty state are means over any states that are degenerate with them. Those within 0.3 eV can differ, since a flatter band nearby can outweigh that state.", "The empty d shells of Ba and Ca are projected on for the shares, and not for the counts.", "The d shells of Ba and Ca are wide enough to take in part of the neighbours' states, so their weight in the filled states can be too high.", "These states are calculated without spin–orbit coupling, which would split Ba 5p and Sn 5p."], "caution": "Some of these results are doubtful; see the notes after them.", "structure": {"cell": {"a": 7.991}, "sites": [["Ba", "4a", 0, 0, 0], ["Ca", "4b", 0.5, 0.5, 0.5], ["Zn", "4c", 0.25, 0.25, 0.25], ["Sn", "4d", 0.75, 0.75, 0.75]], "relaxed_in": "r²SCAN", "starting_structure": "a calculated one from the Alexandria database"}, "values": {"filled_shells": {"Ba 5p": {"electrons_per_atom": 6.0, "centre_eV": -13.78, "lower_mark_eV": -13.9, "upper_mark_eV": -13.5}, "Zn 3d": {"electrons_per_atom": 10.0, "centre_eV": -7.41, "lower_mark_eV": -7.4, "upper_mark_eV": -7.4}, "Sn 5s": {"electrons_per_atom": 1.7, "centre_eV": -6.77, "lower_mark_eV": -7.3, "upper_mark_eV": -5.5}, "Sn 5p": {"electrons_per_atom": 4.2, "centre_eV": -1.3, "lower_mark_eV": -3.0, "upper_mark_eV": -0.6}}, "shares_within_0.3_eV_of_the_valence_band_top_percent": {"Sn 5p": 43, "Ca 3d": 13, "Ba 5d": 12, "Sn 5s": 2, "the rest": 30}, "shares_within_0.3_eV_of_the_conduction_band_bottom_percent": {"Ba 5d": 42, "Ca 3d": 24, "Sn 5p": 8, "Sn 5s": 2, "the rest": 23}, "shares_of_the_highest_filled_state_percent": {"Sn 5p": 46, "Ba 5d": 5, "Sn 5s": 4, "Ca 3d": 3, "the rest": 42}, "shares_of_the_lowest_empty_state_percent": {"Ba 5d": 46, "Ca 3d": 19, "Sn 5s": 13, "the rest": 22}}, "ground_state": {"method": "r²SCAN", "program": "our DFT code", "energy_above_hull_meV_per_atom": 158, "magnetic_order": "none"}, "notes_on_the_results": {"notes": ["The highest energy at which Ba 5p holds most of the states is −13.68 eV, and the next band begins 6.05 eV above that.", "The rest of the states lies in shells that aren't named, such as most elements' outer s, or in no orbital, as between the atoms. At the highest filled state it is so large that the named shells are a poor description. Most metals' empty p shells aren't projected on, so their neighbours' counts and shares take in part of that weight.", "The remaining notes are on the crystal's structure and ground state.", "In r²SCAN, a gap as narrow as this crystal's is often half the real one, or less."]}, "run_times": {"this_property": ["Our DFT code, r²SCAN single point with density of states, 2 runs (4 atoms, 7×7×7 k-mesh, 12×12×12 k-mesh for the density of states): 14 to 18 s each on 4 vCPUs (AMD EPYC).", "Of these, the runs added for the analysis of the shells (methods run: r²SCAN) used 56 vCPU-seconds.", "Of these, the runs added for the analysis of the band edges (methods run: r²SCAN) used 72 vCPU-seconds.", "A calculation may also rest on runs that weren't added for it."]}}